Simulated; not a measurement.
{"material": "amorphous SiO₂/largely crystalline HfO₂ with an oxide layer of 50% Ce and 50% Sr", "family": "dipole layers between amorphous silica and largely crystalline hafnia", "design": {"dopant": "Sr", "codopant": "Ce", "share": 50}, "added_cations_1e14_per_cm2": {"Ce": 3.63, "Sr": 3.63}, "method": "Learned potentials made this structure. NEP89 quenched the two films, and PET-MAD relaxed them, and then, with every mass set to 25 u, melted the middle of the stack at 5000 K, held it at 3200 K for 4.5 ps, cooled it to 1400 K in 9 ps and then to 100 K, and relaxed it. r²SCAN at 500 eV (PAW, Γ point, dipole correction) then relaxed it for up to 12 steps, towards 0.12 eV/Å. Atoms tagged 0 stayed where the potentials put them, and those tagged 2 moved as one body. The undoped stacks' and crystalline oxides' values were calculated beforehand in the DFT code, with the same PAW files. A threshold shift is the vacuum step of a blank, which is the same stack with a layer of HfO₂, less this stack's.", "check_against_measurements": "This method missed its check: for six elements, differences between mean shifts were 0.32 V off, where 0.25 was allowed and predicting no change gives 0.44. That supports a large change's direction, and not its size. The other quantities are unchecked. No measured shift was compared for Ce. Measured with Sr alone, in other stacks: the most negative of five caps of unknown dose (Kirsch et al., Applied Physics Letters, 2008), whose shifts were 0.25 to 0.6 V in size (Sivasubramani et al., VLSI Symposium 2007).", "limits": "There is no silicon channel, gate metal or fixed charge, and the layer was put at the interface by hand. The potentials have no explicit long-range electrostatics. PET-MAD's energies favour large dipoles more than r²SCAN's do, so it probably exaggerates differences between layers. The slab's free faces can set its gap. The melt's height is fixed by an assumed volume for each oxide, which the added thickness mostly repeats.", "note": "This is one small glass. Its step scatters from glass to glass by 0.6 to 1.2 V, depending on the layer, so only the mean of many is a prediction. A state's shares are as the DFT code divides it among the atoms, and another division would give other shares.", "zero_of_the_shifts": "The blank only adds HfO₂ to HfO₂, which should shift nothing, yet its vacuum step lies 0.26 ± 0.05 V from that of the stack with no layer, for an unknown cause. So the zero of these shifts is unsure by about that much, and those from the blank were mostly more negative than the measured ones.", "threshold_shift_of_all_cells_V": {"mean": -0.709, "standard_error": 0.071, "cells": 123, "mean_from_the_stack_with_no_layer": -0.44}, "r2SCAN": {"vacuum_step_hafnia_less_silica_eV": -0.702, "slab_gap_eV": 0.961, "highest_filled_state_shares": {"O": 0.94, "Si": 0.0, "Hf": 0.04, "Sr": 0.02, "Ce": 0.0}, "lowest_empty_state_shares": {"O": 0.04, "Si": 0.0, "Hf": 0.0, "Sr": 0.0, "Ce": 0.96}, "threshold_shift_V": -0.664, "largest_force_left_eV_per_angstrom": 0.052, "dopants": {"Ce": {"effective_coordination_number": 4.74, "oxygen_bond_angstrom": 2.207, "share_of_its_oxygens_on_Si": 0.61, "share_of_its_oxygens_on_Hf": 0.39}, "Sr": {"effective_coordination_number": 5.39, "oxygen_bond_angstrom": 2.559, "share_of_its_oxygens_on_Si": 0.55, "share_of_its_oxygens_on_Hf": 0.45}}, "Si_O_Si_bridges": 40, "oxygens_on_one_Si": 16, "O_O_bonds": 0}, "structure_from_the_learned_potentials": {"cell_angstrom": [10.5, 10.5, 29.0], "elements": "O O O O O Si Si O Si Si Si Si O O O O O O Si O O O Si O Si Si O Si Si O O O O O O Si O O O O Si O O O O Si Si Si O O O Si Si Si O O O O O O O Si O O O Si O O Si Si O O Hf O O O Hf Hf O O O O Hf O O Hf O O Hf O Hf O O O Hf O O O O O Hf Hf O O O O O O O Hf O O O O O O O Hf Hf Hf Hf O O O O O Hf O O Hf Hf O O Hf Hf O O Hf Hf O Hf Hf O O Sr O O Sr O Ce Ce Sr O O O Ce Sr O O O O O O Ce", "tags": "00011101110100101100001110110011101000110001010010101100001001111000111112211211212111211122221112222112222221121112112221112222221211211211122111111111111111111111", "positions_angstrom": [[0.65, 7.372, 8.528], [7.923, 1.244, 8.757], [8.606, 9.774, 5.744], [3.276, 6.167, 13.733], [0.216, 3.21, 16.507], [7.539, 7.099, 9.882], [7.054, 9.508, 6.186], [2.986, 10.171, 10.518], [8.286, 2.805, 9.126], [5.139, 7.809, 11.425], [3.577, 5.791, 7.119], [8.361, 1.412, 13.836], [9.646, 9.429, 8.051], [1.666, 3.479, 5.192], [6.24, 8.005, 10.246], [0.365, 2.667, 7.29], [3.363, 3.522, 13.102], [0.983, 4.662, 13.384], [6.63, 6.561, 6.922], [2.725, 1.775, 6.813], [2.504, 6.864, 6.52], [7.392, 6.573, 8.366], [4.356, 3.239, 11.855], [0.568, 9.32, 10.372], [7.252, 3.041, 11.813], [6.426, 0.661, 8.494], [5.514, 0.397, 9.786], [10.473, 7.077, 15.242], [10.016, 9.482, 6.483], [9.395, 3.806, 5.419], [9.634, 3.014, 9.981], [8.398, 3.984, 12.485], [4.995, 8.836, 18.383], [0.58, 0.2, 6.3], [7.572, 2.159, 15.062], [1.262, 1.297, 7.303], [8.175, 3.65, 7.732], [7.003, 2.709, 5.493], [4.349, 1.62, 11.697], [3.891, 6.879, 10.784], [0.353, 3.848, 6.143], [1.536, 0.612, 8.732], [5.041, 6.431, 7.21], [1.142, 1.37, 11.288], [3.737, 4.37, 6.373], [1.376, 4.34, 16.451], [5.783, 1.675, 5.802], [3.136, 2.977, 5.808], [7.08, 3.153, 10.21], [4.432, 2.27, 5.075], [4.798, 9.357, 11.869], [7.929, 3.869, 6.145], [3.104, 5.466, 10.18], [1.488, 0.205, 10.271], [6.676, 9.743, 7.759], [6.801, 7.912, 6.017], [5.627, 1.62, 7.436], [6.175, 0.134, 5.36], [5.7, 7.205, 12.822], [0.434, 5.36, 6.76], [0.163, 8.031, 6.067], [10.205, 8.501, 9.237], [8.959, 7.89, 10.041], [7.59, 5.981, 11.018], [0.54, 5.699, 16.025], [0.928, 6.899, 6.973], [2.892, 5.455, 8.55], [7.207, 5.324, 6.035], [4.45, 0.17, 10.963], [2.527, 4.766, 13.839], [1.701, 5.358, 10.914], [2.636, 4.26, 15.399], [10.068, 2.097, 18.162], [1.521, 0.035, 21.912], [10.265, 8.14, 23.922], [6.81, 1.17, 20.355], [6.7, 7.688, 18.536], [3.268, 1.451, 22.396], [8.454, 8.857, 18.308], [6.652, 8.044, 16.372], [6.769, 0.081, 23.867], [3.385, 1.684, 16.462], [10.266, 6.7, 22.399], [6.306, 5.268, 14.959], [8.441, 10.32, 14.197], [8.626, 4.959, 19.722], [5.016, 7.814, 22.109], [0.937, 7.966, 14.353], [8.476, 10.23, 19.877], [6.756, 9.127, 20.093], [5.017, 9.288, 23.497], [8.528, 5.286, 21.913], [3.267, 0.082, 23.869], [8.514, 7.812, 22.111], [3.406, 2.325, 18.331], [3.289, 1.152, 20.206], [1.491, 6.544, 18.436], [6.763, 8.14, 23.925], [5.017, 2.566, 22.105], [6.769, 5.33, 23.868], [5.017, 4.037, 23.496], [1.63, 5.006, 19.749], [8.549, 6.298, 18.246], [10.27, 5.331, 23.872], [3.267, 5.332, 23.87], [3.268, 8.142, 23.923], [8.528, 0.034, 21.913], [1.52, 5.284, 21.913], [10.269, 0.08, 23.87], [1.503, 10.369, 19.797], [5.173, 3.586, 18.024], [8.518, 2.563, 22.11], [10.432, 3.867, 19.493], [10.124, 1.169, 20.137], [3.373, 6.428, 20.194], [1.517, 7.813, 22.112], [3.348, 3.867, 19.961], [3.218, 7.772, 18.545], [3.266, 6.702, 22.398], [6.765, 6.701, 22.399], [1.518, 9.287, 23.498], [8.199, 0.962, 18.219], [5.155, 1.09, 18.387], [3.185, 9.153, 20.074], [5.022, 0.038, 21.912], [10.269, 2.89, 23.92], [8.518, 9.286, 23.498], [6.766, 2.892, 23.922], [1.52, 2.563, 22.108], [1.52, 4.036, 23.497], [10.273, 7.678, 18.581], [3.27, 2.891, 23.922], [6.699, 6.426, 20.181], [5.023, 5.035, 19.694], [6.766, 1.453, 22.397], [10.219, 6.358, 20.265], [9.847, 2.009, 13.494], [8.521, 4.036, 23.497], [4.979, 10.231, 19.855], [8.373, 3.479, 18.106], [6.719, 2.405, 18.754], [10.269, 1.45, 22.396], [5.018, 5.287, 21.911], [6.781, 3.917, 20.078], [1.668, 7.422, 12.226], [2.168, 4.138, 17.85], [7.475, 1.557, 12.418], [1.849, 10.238, 16.085], [10.099, 0.514, 16.667], [7.432, 5.928, 13.153], [4.923, 6.955, 15.569], [5.044, 2.929, 15.298], [10.267, 9.124, 20.031], [1.503, 1.36, 18.384], [9.146, 6.498, 14.431], [0.162, 3.224, 11.904], [8.649, 4.379, 15.88], [5.009, 6.339, 18.047], [1.526, 9.05, 18.188], [3.377, 7.95, 16.405], [9.991, 8.033, 16.483], [4.027, 4.145, 10.568], [5.84, 3.651, 12.432], [8.444, 9.858, 16.264]]}, "structure_after_r2SCAN": {"cell_angstrom": [10.5, 10.5, 29.0], "elements": "O O O O O Si Si O Si Si Si Si O O O O O O Si O O O Si O Si Si O Si Si O O O O O O Si O O O O Si O O O O Si Si Si O O O Si Si Si O O O O O O O Si O O O Si O O Si Si O O Hf O O O Hf Hf O O O O Hf O O Hf O O Hf O Hf O O O Hf O O O O O Hf Hf O O O O O O O Hf O O O O O O O Hf Hf Hf Hf O O O O O Hf O O Hf Hf O O Hf Hf O O Hf Hf O Hf Hf O O Sr O O Sr O Ce Ce Sr O O O Ce Sr O O O O O O Ce", "tags": "00011101110100101100001110110011101000110001010010101100001001111000111112211211212111211122221112222112222221121112112221112222221211211211122111111111111111111111", "positions_angstrom": [[0.65, 7.372, 8.528], [7.923, 1.244, 8.757], [8.606, 9.774, 5.744], [3.165, 5.992, 13.749], [-0.008, 2.92, 16.408], [7.541, 7.061, 9.894], [7.054, 9.508, 6.186], [3.002, 10.078, 10.43], [8.26, 2.801, 9.117], [5.111, 7.753, 11.421], [3.577, 5.791, 7.119], [8.13, 1.225, 13.802], [9.646, 9.429, 8.051], [1.666, 3.479, 5.192], [6.24, 7.953, 10.276], [0.365, 2.667, 7.29], [3.238, 3.4, 13.016], [0.861, 4.536, 13.304], [6.63, 6.561, 6.922], [2.725, 1.775, 6.813], [2.504, 6.864, 6.52], [7.392, 6.573, 8.366], [4.264, 3.156, 11.795], [0.567, 9.274, 10.36], [7.142, 2.923, 11.774], [6.426, 0.661, 8.494], [5.529, 0.363, 9.786], [10.35, 6.785, 15.187], [10.016, 9.482, 6.483], [9.395, 3.806, 5.419], [9.601, 2.974, 9.978], [8.302, 3.823, 12.472], [4.797, 8.422, 18.291], [0.58, 0.2, 6.3], [7.346, 2.057, 14.962], [1.262, 1.297, 7.303], [8.175, 3.65, 7.732], [7.003, 2.709, 5.493], [4.273, 1.541, 11.651], [3.874, 6.834, 10.773], [0.353, 3.848, 6.143], [1.536, 0.612, 8.732], [5.041, 6.431, 7.21], [1.144, 1.25, 11.322], [3.737, 4.37, 6.373], [1.188, 4.009, 16.361], [5.783, 1.675, 5.802], [3.136, 2.977, 5.808], [7.027, 3.121, 10.174], [4.432, 2.27, 5.075], [4.777, 9.305, 11.866], [7.929, 3.869, 6.145], [3.081, 5.428, 10.17], [1.501, 0.138, 10.252], [6.676, 9.743, 7.759], [6.801, 7.912, 6.017], [5.627, 1.62, 7.436], [6.175, 0.134, 5.36], [5.615, 7.105, 12.818], [0.434, 5.36, 6.76], [0.163, 8.031, 6.067], [10.186, 8.48, 9.229], [8.946, 7.871, 10.04], [7.601, 5.912, 11.001], [0.395, 5.4, 15.944], [0.928, 6.899, 6.973], [2.892, 5.455, 8.55], [7.207, 5.324, 6.035], [4.44, 0.097, 10.927], [2.395, 4.601, 13.789], [1.689, 5.342, 10.907], [2.457, 3.981, 15.308], [9.861, 1.7, 18.026], [1.31, -0.402, 21.805], [10.054, 7.703, 23.815], [6.601, 0.742, 20.234], [6.516, 7.294, 18.472], [3.057, 1.014, 22.289], [8.265, 8.439, 18.241], [6.524, 7.755, 16.281], [6.558, -0.356, 23.76], [3.189, 1.36, 16.334], [10.055, 6.263, 22.292], [6.148, 5.066, 14.874], [8.095, 10.136, 14.165], [8.416, 4.54, 19.63], [4.806, 7.377, 22.002], [0.796, 7.725, 14.325], [8.272, 9.828, 19.776], [6.553, 8.706, 20.0], [4.806, 8.851, 23.39], [8.317, 4.849, 21.806], [3.056, -0.355, 23.762], [8.303, 7.375, 22.004], [3.196, 1.925, 18.23], [3.075, 0.734, 20.091], [1.288, 6.146, 18.364], [6.552, 7.703, 23.818], [4.806, 2.129, 21.998], [6.558, 4.894, 23.761], [4.806, 3.6, 23.389], [1.432, 4.588, 19.655], [8.34, 5.861, 18.115], [10.059, 4.894, 23.765], [3.056, 4.896, 23.763], [3.057, 7.705, 23.816], [8.317, -0.403, 21.806], [1.309, 4.848, 21.806], [10.058, -0.357, 23.763], [1.294, 9.979, 19.698], [4.977, 3.197, 17.899], [8.307, 2.126, 22.003], [10.244, 3.465, 19.383], [9.91, 0.762, 19.992], [3.192, 6.004, 20.076], [1.306, 7.376, 22.005], [3.153, 3.442, 19.854], [3.001, 7.382, 18.473], [3.055, 6.265, 22.291], [6.554, 6.264, 22.292], [1.307, 8.85, 23.391], [7.974, 0.538, 18.078], [4.933, 0.688, 18.279], [2.976, 8.742, 19.984], [4.811, -0.398, 21.805], [10.058, 2.453, 23.813], [8.307, 8.849, 23.391], [6.555, 2.455, 23.814], [1.309, 2.126, 22.002], [1.309, 3.599, 23.39], [10.08, 7.285, 18.521], [3.059, 2.454, 23.815], [6.504, 5.995, 20.065], [4.818, 4.62, 19.58], [6.556, 1.016, 22.29], [9.986, 5.943, 20.158], [9.65, 1.751, 13.462], [8.31, 3.6, 23.39], [4.772, 9.821, 19.752], [8.176, 3.063, 18.042], [6.508, 1.99, 18.648], [10.058, 1.013, 22.289], [4.808, 4.85, 21.804], [6.558, 3.487, 19.978], [1.596, 7.33, 12.189], [1.989, 3.765, 17.746], [7.318, 1.419, 12.331], [1.647, 9.888, 16.013], [9.896, 0.176, 16.533], [7.296, 5.758, 13.124], [4.736, 6.677, 15.558], [4.852, 2.679, 15.267], [10.068, 8.72, 19.958], [1.306, 0.968, 18.258], [9.018, 6.245, 14.37], [0.016, 3.023, 11.955], [8.411, 4.215, 15.949], [4.832, 5.943, 17.904], [1.311, 8.657, 18.109], [3.145, 7.621, 16.34], [9.818, 7.695, 16.431], [3.976, 4.077, 10.512], [5.744, 3.564, 12.377], [8.24, 9.455, 16.194]]}, "run_times": ["melt and quench of 2 cells with the learned potential PET-MAD, 64 runs (164 atoms): 2,319 to 6,924 s each on 4 vCPUs (AMD EPYC, Intel Xeon).", "r²SCAN relaxation, 128 runs (164 atoms): 512 to 8,379 s each on 16 vCPUs (AMD EPYC, Intel Xeon).", "HSE06 single point, 4 runs (164 atoms): 915 to 1,430 s each on 16 vCPUs (Intel Xeon)."]}